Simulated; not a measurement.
{"formula": "K2SmTmTe4", "space_group": "P2/m", "property": "relaxed structure and formation energy", "method": {"name": "r²SCAN+rVV10", "program": "our DFT code"}, "notes": ["A learned potential took the relaxation's first steps, and DFT finished it. No distortion of lower symmetry was looked for, except any that an order of spins or orbitals brings, so the crystal may be unstable against one.", "The values with spin–orbit coupling rest on a further run, with no atom moved. All the others leave it out. In our tests on six compounds, our DFT code and VASP differed by 0.01 eV per atom on average in the coupling's effect on the formation energy.", "The hull is built from a list of measured and predicted phases of these elements, in the same method. Most of those were relaxed by a learned potential and then loosely by DFT, which in a few left the potential's cell as it was.", "A label such as K1 counts that element's sites, in the structure's order.", "The formation energy is relative to bcc K, rhombohedral Sm, hcp Tm (taken without spin, though weak 5d moments would lower that metal by about 25 meV per atom in r²SCAN with 4f frozen) and trigonal Te.", "Our list of phases has no other structure of this formula, so none was compared.", "Sm and Tm are calculated as trivalent, with their 4f electrons held in the core, so those moments and levels are left out. Their PAW files are pslibrary's, regenerated with an added f projector that was set by agreement with VASP.", "Holding 4f in the core leaves false steps in formation energy from one lanthanide to the next. The energy above the hull mostly cancels these steps. A frozen 4f shell overstates the lanthanides' contraction. In our r²SCAN tests against measured cells, insulators' volumes were typically 2% too large with Pr or Nd and 1 to 2% too small with Dy to Tm, against 0.5% too large with Y, La or Lu. Sm's empty 4f level may really lie below the conduction band, and narrow the gap. Tm's empty 4f level may really lie below the conduction band, and narrow the gap.", "The gap in r²SCAN+rVV10 is typically 20 to 30% too narrow, by our tests.", "With spin–orbit coupling a gap in r²SCAN+rVV10 is usually too narrow, so it needn't be nearer the real one than the gap without.", "Its values with spin–orbit coupling are our DFT code's without it, plus the changes that VASP finds in r²SCAN, since our DFT code can't add it with our PAW files that hold 4f electrons in the core."], "structure": {"cell": {"a": 7.742, "b": 4.467, "c": 8.503, "beta": 107.65}, "sites": [["K", "1a", 0, 0, 0], ["K", "1e", 0.5, 0.5, 0], ["Sm", "1f", 0, 0.5, 0.5], ["Tm", "1g", 0.5, 0, 0.5], ["Te", "2m", 0.2449, 0, 0.7139], ["Te", "2n", 0.27, 0.5, 0.2898]], "relaxed_in": "r²SCAN+rVV10", "before_relaxation": {"source": "a calculated one from the Alexandria database", "space_group": "P2/m", "cell": {"a": 7.818, "b": 4.513, "c": 8.647, "beta": 107.52}, "sites": [["K", "1a", 0, 0, 0], ["K", "1e", 0.5, 0.5, 0], ["Sm", "1f", 0, 0.5, 0.5], ["Tm", "1g", 0.5, 0, 0.5], ["Te", "2m", 0.2436, 0, 0.7108], ["Te", "2n", 0.271, 0.5, 0.2926]]}}, "values": {"formation_energy_eV_per_atom": -1.648, "energy_above_hull_meV_per_atom": 3, "band_gap_eV": 1.52, "gap_is_direct": true, "least_direct_gap_eV": 1.52, "density_g_per_cm3": 5.38, "volume_Å3_per_atom": 35.03, "magnetic_order_without_4f_moments": "none", "formation_energy_with_spin_orbit_eV_per_atom": -1.633, "band_gap_with_spin_orbit_eV": 1.21, "least_direct_gap_with_spin_orbit_eV": 1.21, "dimensions_of_bonding": 3, "is_polar": false, "nearest_neighbours_Å": {"Tm–Te": 3.06, "Sm–Te": 3.13, "K–Te": 3.45}, "neighbours": {"K1": "6 Te at 3.51 Å [KTe₆ octahedron, angles 79 to 101°]", "K2": "6 Te at 3.45 Å [KTe₆ octahedron, angles 79 to 101°]", "Sm": "6 Te (4 at 3.13 and 2 at 3.14 Å) [SmTe₆ octahedron, angles 87 to 93°]", "Tm": "6 Te (2 at 3.06 and 4 at 3.07 Å) [TmTe₆ octahedron, angles 87 to 93°]", "Te1": "1 Tm at 3.06 Å, 2 Sm at 3.13 Å and 3 K (2 at 3.45 and 1 at 3.51 Å)", "Te2": "2 Tm at 3.07 Å, 1 Sm at 3.14 Å and 3 K (1 at 3.45 and 2 at 3.51 Å)"}, "lowest_mixture_of_other_formulas": [{"formula": "KSmTe2", "space_group": "R-3m", "share_of_atoms": 0.5, "formation_energy_eV_per_atom": -1.673, "structure_is_from": "the Materials Project"}, {"formula": "KTmTe2", "space_group": "R-3m", "share_of_atoms": 0.5, "formation_energy_eV_per_atom": -1.629, "structure_is_by_analogy": true}], "energy_above_that_mixture_meV_per_atom": 3}, "notes_on_the_results": {"notes": ["Through its 6 Te, Sm shares edges with 2 Sm and 4 Tm. Through its 6 Te, Tm shares edges with 4 Sm and 2 Tm. That count leaves out K.", "No moments survive from a start with parallel spins.", "The band gap is direct, at Γ. The conduction bands are as low at the zone-boundary point k = (0.5, 0.5, −0.5), to within 0.01 eV. Here k is in the reciprocal axes of the conventional cell.", "In VASP's r²SCAN, the gap with spin–orbit coupling is 1.24 eV, against 1.55 eV without it. Its band edges weren't searched for again with spin–orbit coupling, so its gap with that may be too wide."], "on_the_method": {"known_error": "On compounds with a large volume per atom in our tests, it missed measured formation enthalpies by 0.06 eV per atom and volumes by 1.7% on average. Its competing phases and elements may have used any of our builds. Put on one zero, their energies agreed within 0.13 meV per atom in nine of ten, but about one magnetic run in fifty ended in another state."}}, "run_times": {"relaxation_and_ground_state": ["The learned potential PET-OMat, first guess at the structure, which DFT may not use (8 atoms): 12 s on 4 vCPUs (AMD EPYC).", "Our DFT code, r²SCAN+rVV10 single point (8 atoms, 32 k-points, spin-polarised): 18 s on 4 vCPUs (Intel Xeon).", "Our DFT code, r²SCAN+rVV10 relaxation (8 atoms, 32 k-points, 6 steps): 29 s on 4 vCPUs (Intel Xeon).", "Our DFT code, r²SCAN+rVV10 relaxation (8 atoms, 140 k-points, 3 steps): 12 s on 16 vCPUs (Intel Xeon).", "Our DFT code, r²SCAN+rVV10 single point with band energies (8 atoms, 32 k-points, bands at 96 k-points): 16 s on 16 vCPUs (Intel Xeon).", "Our DFT code, r²SCAN+rVV10 single point with band energies (8 atoms, 32 k-points, bands at 21 k-points): 18 s on 4 vCPUs (Intel Xeon)."]}}